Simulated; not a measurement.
{"formula": "Ba2Pd2Ga", "space_group": "Fdd2", "property": "orbital make-up of the electronic states", "method": {"name": "r²SCAN, with Löwdin's projections of the states", "program": "our DFT code", "known_error": "In our tests on 61 crystals, our DFT code and VASP agreed within 0.05 eV on a centre and 1 point on a share nine times in ten, but another choice of orbitals often changes a share by 10 to 60% of itself, and typically moves a centre by 0.1 eV, or by 0.3 for an early metal's d and 0.7 for a metal's p."}, "notes": ["Our DFT code projects the states on free atoms' orbitals, made orthogonal by Löwdin's method, and our own script averages over energy, so counts and shares are approximate.", "A shell's centre is the mean energy of the middle 80% of its filled states, over all its element's atoms, and its marks are the means around their 10% and 90% points. Its count includes its share of the bonds, so a formally empty shell has one too.", "Energies are from the Fermi level, and states are counted down to −12 eV, or −17 for Ba 5p, Ga 4s and Ga 4p. A shell may have gaps between its marks, so its centre is a mean and needn't be a level. Weight in a distant band can pull a mark far out, and the centre too.", "Densities of states are of both spins, and are converged to about 5%, except beside narrow peaks and in dips. Those at the Fermi level are averaged over about 0.1 eV, so beside a steep edge they take in its tail.", "The rest of the states lies in shells that aren't named, such as most elements' outer s, or in no orbital, as between the atoms. Most metals' empty p shells aren't projected on, so their neighbours' counts and shares take in part of that weight.", "The empty d shell of Ba is projected on for the shares, and not for the counts.", "The d shell of Ba is wide enough to take in part of the neighbours' states, so its weight at the Fermi level can be too high.", "These states are calculated without spin–orbit coupling, which would split Ba 5p."], "structure": {"cell": {"a": 10.725, "b": 16.057, "c": 6.213}, "sites": [["Ba", "16b", 0.0804, 0.1997, 0], ["Pd", "16b", 0.0908, 0.1292, 0.4929], ["Ga", "8a", 0, 0, 0.2824]], "relaxed_in": "r²SCAN", "starting_structure": "a calculated one, made by putting other elements into a structure from the Materials Project or the Crystallography Open Database and relaxing it with the learned potential PET-OMat"}, "values": {"filled_shells": {"Ba 5p": {"electrons_per_atom": 6.0, "centre_eV": -13.97, "lower_mark_eV": -14.4, "upper_mark_eV": -13.6}, "Pd 4d": {"electrons_per_atom": 9.5, "centre_eV": -2.88, "lower_mark_eV": -3.6, "upper_mark_eV": -2.2}, "Ga 4s": {"electrons_per_atom": 1.5, "centre_eV": -6.18, "lower_mark_eV": -7.1, "upper_mark_eV": -1.8}, "Ga 4p": {"electrons_per_atom": 2.7, "centre_eV": -1.85, "lower_mark_eV": -4.8, "upper_mark_eV": -0.1}}, "states_at_the_fermi_level_per_eV_per_atom": 0.65, "mean_states_per_eV_per_atom_in_ranges_from_the_fermi_level": {"−1.5 to 0 eV": 0.44, "−0.3 to 0 eV": 0.73, "0 to 0.3 eV": 0.55, "0 to 1.5 eV": 0.66}, "shares_at_the_fermi_level_percent": {"Ga 4p": 36, "Ba 5d": 32, "Pd 4d": 18, "Ga 4s": 1, "the rest": 12}, "states_at_the_fermi_level_per_eV_per_atom_of_its_element": {"Ba 5d": 0.52, "Pd 4d": 0.29, "Ga 4s": 0.037, "Ga 4p": 1.18}}, "ground_state": {"method": "r²SCAN", "program": "our DFT code", "energy_above_hull_meV_per_atom": 20, "magnetic_order": "none"}, "notes_on_the_results": {"notes": ["Within 1.5 eV of the Fermi level the density of states, per eV and atom and averaged over about 0.1 eV, is highest (0.99) at +1.35 eV. Within 1.5 eV of the Fermi level it is lowest (0.13) at −1.40 eV."]}, "run_times": {"this_property": ["Our DFT code, r²SCAN single point with density of states, 2 runs (10 atoms, 7×7×7 k-mesh, 13×13×13 k-mesh for the density of states): 1.7 to 2.0 min each on 16 vCPUs (AMD EPYC).", "Of these, the runs added for the analysis of the shells (methods run: r²SCAN) used 27 vCPU-minutes.", "Of these, the runs added for the analysis of the Fermi level (methods run: r²SCAN) used 31 vCPU-minutes.", "A calculation may also rest on runs that weren't added for it."]}}